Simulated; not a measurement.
{"formula": "Li2CO3", "space_group": "C2/c", "property": "phonon spectrum", "method": {"name": "harmonic phonons by finite displacements in r²SCAN", "program": "The DFT code for the forces and phonopy 4.13 for the interpolation, with our own scripts for the force constants and sums", "known_error": "In our tests of r²SCAN on insulators without moments, the highest optical frequency at Γ, without any longitudinal shift, was typically 1.3% from the measured one (91 crystals) and the entropy at 298 K 1.2% (62), with nine in ten within about 6 and 4%, but one soft polar mode was 30% too low."}, "notes": ["The force constants are from frozen waves at 14 distinct wavevectors, on a superlattice that is at least 15 Å across.", "The LO–TO splitting is from Born charges and ε∞ found by perturbation theory with r²SCAN.", "The optical frequencies at Γ are without the shift of the longitudinal modes.", "The sums over the modes are given whether or not the crystal survives to each temperature, and leave out anharmonicity and thermal expansion.", "An instability between the calculated wavevectors could be missed, as could a weak one to a uniform strain.", "The Debye temperature is that of a Debye spectrum with the same mean frequency, and can lie far from the usual one, which rests on the sound waves.", "The dispersion's lines are in the reciprocal axes of the conventional cell, and run from Γ up to the wave that doubles the primitive cell. A point with * is interpolated, which is least sure for the lowest branches, and can make a real mode imaginary. At ζ = 0 the longitudinal modes have their shift for that direction.", "Wavevectors q are in the reciprocal axes of the conventional cell.", "The remaining notes are on the crystal's structure and ground state.", "The gap in r²SCAN is typically 20 to 30% too narrow, by our tests."], "caution": "The crystal's structure or ground state is in some doubt; see the notes after the results.", "values": {"has_imaginary_modes": false, "highest_frequency_cm-1": 1624, "optical_frequencies_at_gamma_cm-1": [97, 130, 138, 162, 199, 224, 271, 280, 288, 333, 359, 399, 411, 429, 444, 450, 459, 495, 508, 515, 533, 712, 712, 744, 750, 849, 884, 1096, 1099, 1417, 1423, 1475, 1489], "highest_longitudinal_frequency_at_gamma_cm-1": 1624, "frequencies_at_zone_boundary_cm-1": {"q = (0, 0, 1/2)": [76, 76, 100, 100, 130, 130, 194, 194, 237, 237, 276, 276, 355, 355, 437, 437, 444, 444, 466, 466, 511, 511, 528, 528, 712, 712, 748, 748, 877, 877, 1097, 1097, 1428, 1428, 1482, 1482], "q = (1, 0, 0)": [77, 100, 119, 142, 145, 174, 185, 190, 198, 268, 280, 294, 330, 358, 376, 398, 428, 441, 474, 476, 480, 492, 540, 575, 716, 721, 744, 754, 849, 883, 1103, 1106, 1415, 1499, 1518, 1546], "q = (1/2, 1/2, 0)": [107, 108, 142, 144, 152, 158, 179, 198, 210, 250, 279, 295, 338, 339, 377, 378, 411, 423, 468, 474, 511, 520, 552, 558, 712, 716, 747, 758, 850, 884, 1103, 1105, 1418, 1460, 1508, 1598], "q = (1/2, 1/2, 1/2)": [110, 113, 132, 162, 170, 184, 194, 220, 222, 237, 252, 266, 345, 349, 370, 383, 395, 431, 467, 476, 516, 532, 540, 546, 710, 718, 744, 754, 870, 872, 1103, 1105, 1428, 1462, 1516, 1566], "q = (1, 0, 1/2)": [116, 116, 152, 152, 165, 165, 190, 190, 244, 244, 252, 252, 352, 352, 384, 384, 432, 432, 454, 454, 502, 502, 549, 549, 715, 715, 749, 749, 870, 870, 1104, 1104, 1483, 1483, 1510, 1510]}, "dispersion_cm-1": {"(ζ, 0, 0)": {"ζ = 0": [0, 0, 0, 97, 130, 139, 162, 199, 224, 274, 281, 288, 333, 366, 399, 411, 444, 447, 450, 459, 495, 515, 533, 619, 712, 712, 747, 750, 849, 884, 1096, 1099, 1417, 1475, 1489, 1563], "ζ = 1/2": [45, 111, 113, 137, 146, 157, 169, 202, 213, 225, 252, 308, 330, 361, 388, 399, 441, 442, 458, 474, 491, 503, 538, 601, 714, 716, 747, 751, 849, 884, 1099, 1102, 1416, 1493, 1494, 1558], "ζ = 1": [77, 100, 119, 142, 145, 174, 185, 190, 198, 268, 280, 294, 330, 358, 376, 398, 428, 441, 474, 476, 480, 492, 540, 575, 716, 721, 744, 754, 849, 883, 1103, 1106, 1415, 1499, 1518, 1546]}, "(0, ζ, 0)": {"ζ = 0": [0, 0, 0, 97, 130, 138, 162, 199, 224, 271, 282, 288, 333, 359, 399, 420, 429, 444, 459, 466, 508, 515, 533, 594, 712, 712, 744, 750, 849, 884, 1097, 1099, 1417, 1423, 1475, 1624], "ζ = 1/2": [95, 106, 116, 140, 143, 183, 199, 201, 218, 233, 254, 310, 339, 341, 376, 377, 420, 438, 447, 463, 518, 523, 541, 579, 710, 720, 742, 750, 850, 884, 1103, 1106, 1414, 1486, 1495, 1599], "ζ = 1": [77, 100, 119, 142, 145, 174, 185, 190, 198, 268, 280, 294, 330, 358, 376, 398, 428, 441, 474, 476, 480, 492, 540, 575, 716, 721, 744, 754, 849, 883, 1103, 1106, 1415, 1499, 1518, 1546]}, "(0, 0, ζ)": {"ζ = 0": [0, 0, 0, 97, 130, 159, 162, 199, 224, 273, 281, 288, 333, 399, 411, 429, 444, 450, 459, 473, 495, 515, 533, 540, 712, 712, 745, 750, 870, 884, 1096, 1099, 1417, 1440, 1475, 1489], "ζ = 1/4*": [49, 52, 72, 95, 124, 158, 167, 217, 218, 249, 269, 298, 340, 375, 429, 432, 445, 445, 463, 472, 499, 515, 530, 535, 712, 712, 746, 749, 872, 882, 1097, 1098, 1421, 1437, 1477, 1487], "ζ = 1/2": [76, 76, 100, 100, 130, 130, 194, 194, 237, 237, 276, 276, 355, 355, 437, 437, 444, 444, 466, 466, 511, 511, 528, 528, 712, 712, 748, 748, 877, 877, 1097, 1097, 1428, 1428, 1482, 1482]}}, "density_of_states": {"bin_width_cm-1": 100, "percent_of_modes": [2, 18, 12, 11, 13, 9, 0, 11, 6, 0, 1, 5, 0, 0, 7, 4, 0]}, "mean_frequency_cm-1": 566, "mean_frequency_by_element_cm-1": {"Li": 426, "C": 1020, "O": 509}, "debye_temperature_of_the_mean_frequency_K": 1086, "widest_gap_cm-1": 299, "branch_groups": [{"branches": 12, "range_cm-1": [0, 311], "kinetic_energy_percent": {"O": 79, "Li": 12}}, {"branches": 12, "range_cm-1": [330, 619], "kinetic_energy_percent": {"Li": 86, "O": 12}}, {"branches": 2, "range_cm-1": [708, 721], "kinetic_energy_percent": {"O": 88}}, {"branches": 2, "range_cm-1": [742, 758], "kinetic_energy_percent": {"O": 89}}, {"branches": 2, "range_cm-1": [849, 885], "kinetic_energy_percent": {"C": 78, "O": 21}}, {"branches": 2, "range_cm-1": [1096, 1107], "kinetic_energy_percent": {"O": 98}}, {"branches": 4, "range_cm-1": [1406, 1624], "kinetic_energy_percent": {"C": 72, "O": 28}}], "zero_point_energy_meV_per_atom": 105.3, "vibrational_free_energy_meV_per_atom": {"50 K": 105, "100 K": 104, "200 K": 98, "298 K": 86, "600 K": 20, "1000 K": -116}, "vibrational_entropy_J_per_K_mol_atoms": {"50 K": 0.7, "100 K": 3.1, "200 K": 9.0, "298 K": 14.3, "600 K": 27.0, "1000 K": 38.2}, "isochoric_heat_capacity_J_per_K_mol_atoms": {"50 K": 1.8, "100 K": 5.6, "200 K": 11.5, "298 K": 15.2, "600 K": 20.7, "1000 K": 23.1}, "isochoric_specific_heat_at_298_K_J_per_g_K": 1.24, "mean_on_site_force_constant_N_per_m": {"Li": 81, "C": 920, "O": 403}, "rms_displacement_along_one_axis_at_298_K_Å": {"Li": 0.118, "C": 0.09, "O": 0.113}, "rms_displacement_along_one_axis_at_0_K_Å": {"Li": 0.082, "C": 0.053, "O": 0.065}, "rms_displacement_by_axis_at_298_K_Å": {"Li": {"a": 0.109, "b": 0.105, "c": 0.137}, "C": {"a": 0.084, "b": 0.082, "c": 0.105}, "O": {"a": 0.099, "b": 0.093, "c": 0.144}}}, "measured": ["The measured heat capacity is 16.52 J/(K·mol of atoms), at 298 K (quoted by the CRC Handbook of Chemistry and Physics, 2000).", "The measured standard entropy is 15.07 J/(K·mol of atoms), at 298 K (quoted by the CRC Handbook of Chemistry and Physics, 2000).", "A measured heat capacity is at constant pressure, and so tends to lie above one at constant volume. It also includes any share of the spins and of the conduction electrons.", "A measured entropy includes any share of the spins and of the conduction electrons, and what expansion adds, which a value at a fixed volume leaves out.", "Measured: heat capacity 23.69 cal/(mol K) (298 K).", "Measured: heat capacity 97.4 J/(mol K) (monoclinic, 298 K).", "Measured: highest zone-centre phonon 1468 cm⁻¹ (powder, ATR infrared spectroscopy).", "Measured: standard entropy 90.4 J/(mol K), or 15.1 J/(K·mol of atoms) (monoclinic, 298 K).", "Measured: standard entropy 90.37 J/(mol K) (298.15 K).", "Measured: standard entropy 15.1 J/(K·mol of atoms) (monoclinic, 298 K)."], "structure": {"cell": {"a": 8.313, "b": 4.971, "c": 6.127, "beta": 114.12}, "sites": [["Li", "8f", 0.1971, 0.0523, 0.3368], ["C", "4e", 0, 0.5659, 0.25], ["O", "4e", 0, 0.8219, 0.25], ["O", "8f", 0.1467, 0.4352, 0.3135]], "relaxed_in": "r²SCAN", "starting_structure": "a measured one from the Crystallography Open Database"}, "ground_state": {"method": "r²SCAN", "program": "dft", "energy_above_hull_meV_per_atom": 0, "magnetic_order": "none"}, "notes_on_the_results": {"notes": ["The zone's boundary is listed only where a wave doubles the cell. The softest mode there has 68% of its kinetic energy on O, 16% on C and 15% on Li. O moves furthest.", "The remaining notes are on the crystal's structure and ground state.", "Learned potentials relaxed some other structures of this formula and put them higher, and DFT didn't calculate them, so one may still be lower."]}, "run_times": {"this_property": ["r²SCAN single point, 21 runs (12 atoms, 128 k-points): 9 to 15 s each on 4 vCPUs (AMD EPYC), summing to 4.0 min.", "r²SCAN single point, 173 runs: from 6 s (24 atoms, 64 k-points) to 33 s (48 atoms, 32 k-points) on 16 vCPUs, summing to 37 min.", "r²SCAN DFPT permittivity and Born charges with their ground state (12 atoms, 72 k-points, further k-points of its own for the field's response): 6 s on 16 vCPUs (AMD EPYC).", "phonopy, phonon spectrum and thermal properties from given force constants (12 atoms): 5 s on 4 vCPUs (AMD EPYC).", "phonopy, phonon density of states from given force constants (12 atoms): 3 s on 4 vCPUs (AMD EPYC).", "phonopy, phonon dispersion from given force constants (12 atoms): 2 s on 4 vCPUs (AMD EPYC).", "Together these used 10 vCPU-hours."]}}